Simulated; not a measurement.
{"formula": "SnSb2Te4", "space_group": "R-3m", "property": "quasiparticle band gap", "method": {"name": "G₀W₀ from r²SCAN, without phonons or spin–orbit coupling", "program": "dft", "known_error": "In our tests on 16 semiconductors with heavy atoms, none an oxide, G₀W₀ from r²SCAN missed the measured band gap by 0.2 eV on average without spin–orbit coupling, and by 0.13 with it."}, "notes": ["Spin–orbit coupling on Sb, Sn and Te can narrow the gap by tenths of an eV or more where their p or d states form a band edge, above all a degenerate one.", "The DFT code gives the quasiparticle levels, and our own scripts extrapolate them in plane waves and k-points and interpolate them onto a denser mesh of k-points.", "Coordinates of k are in the reciprocal axes of the conventional cell."], "values": {"band_gap_eV": 0.48, "gap_type": "direct, or nearly so", "valence_top_at": "zone-boundary point k = (0, 0, 1.5)", "conduction_bottom_at": "zone-boundary point k = (0, 0, 1.5)", "least_direct_gap_eV": 0.48, "numerical_error_eV": 0.07, "quasiparticle_weight_at_valence_top": 0.76, "quasiparticle_weight_at_conduction_bottom": 0.77, "gap_between_the_same_states_in_r²SCAN_eV": 0.36, "gap_between_the_same_states_with_bare_exchange_eV": 3.3, "band_gap_with_spin_orbit_eV": null}, "structure": {"cell": {"a": 4.337, "c": 41.917}, "sites": [["Sn", "3a", 0, 0, 0], ["Sb", "6c", 0, 0, 0.4254], ["Te", "6c", 0, 0, 0.1317], ["Te", "6c", 0, 0, 0.2884]], "relaxed_in": "r²SCAN+rVV10", "starting_structure": "a calculated one from the Materials Project"}, "ground_state": {"method": "r²SCAN+rVV10", "program": "dft", "energy_above_hull_meV_per_atom": 1, "band_gap_eV": 0.34, "band_gap_with_spin_orbit_eV": 0.0, "magnetic_order": "none"}, "notes_on_the_results": {"notes": ["G₀W₀ starts from r²SCAN without rVV10, whose gap on this structure is 0.36 eV.", "Other k-points, in another valley or along a flat band, lie so near an edge in energy that whether the gap is direct is too close to tell. Taken at face value, the conduction band is 0.04 eV higher at a point near k = (0.07, 0, 0) than at the zone-boundary point k = (0, 0, 1.5).", "On 64 k-points, with the screening and the empty bands cut off at 100 eV, G₀W₀'s gap is an unconverged 0.47 eV. Extrapolating the mesh, from 25 and 64 points, changes that by −0.03 eV. Extrapolating the basis, by runs with harder PAW files and cutoffs of up to 260 eV on a coarser mesh, and by a remainder that is fitted to higher cutoffs in small cells, changes it by +0.05 eV. An edge lies between the mesh's points, where the correction is interpolated. The numerical error is about ±0.07 eV, mostly from the basis.", "The gap with spin–orbit coupling isn't given as a value. The coupling leaves r²SCAN with little or no gap. Adding its shifts all the same would leave 0.13 eV, which may be far out."]}, "run_times": {"this_property": ["G₀W₀@r²SCAN quasiparticle energies with their ground state, 4 runs (7 atoms): from 10 s (4 k-points, 571 bands, 100 eV screening cutoff) to 33 s (4 k-points, 1,159 bands, 165 eV screening cutoff) on 4 vCPUs (AMD EPYC), summing to 83 s.", "G₀W₀@r²SCAN quasiparticle energies with their ground state, 2 runs (7 atoms): 16 s (64 k-points, 571 bands, 100 eV screening cutoff) and 31 s (4 k-points, 2,231 bands, 260 eV screening cutoff) on 16 vCPUs (AMD EPYC).", "r²SCAN+rVV10 single point with band energies, 2 runs (7 atoms, 98 k-points): 6 s (bands at 1 k-point) and 9 s (bands at 8 k-points) on 4 vCPUs (AMD EPYC).", "r²SCAN single point, 2 runs (7 atoms): 8 s (49 k-points) and 12 s (196 k-points) on 4 vCPUs (Intel Xeon).", "r²SCAN single point with band energies, 2 runs (7 atoms, 98 k-points): 5 s (bands at 54 k-points) and 11 s (bands at 90 k-points) on 16 vCPUs.", "r²SCAN single point with band energies (7 atoms, 98 k-points, bands at 29 k-points): 6 s on 4 vCPUs (Intel Xeon 6975P-C).", "r²SCAN+SOC single point with band energies (7 atoms, 100 k-points, with a search for the band edges over many further k-points): 9 s on 16 vCPUs (AMD EPYC).", "r²SCAN single point with band energies (7 atoms, 98 k-points, bands at 1 k-point): 6 s on 4 vCPUs (AMD EPYC).", "Together these used 28 vCPU-minutes."]}}